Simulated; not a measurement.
{"formula": "BaSr4Au2O8", "space_group": "I4/mmm", "property": "lattice thermal conductivity", "of": {"temperature_K": 300}, "method": {"name": "the phonons' Boltzmann equation with three-phonon, four-phonon and isotope scattering, and wave-like tunnelling between branches, on forces from r²SCAN", "program": "The DFT code, phono3py 4.13 and FourPhonon 1.3, with our own scripts for the force constants", "known_error": "In our test of r²SCAN near 300 K on 44 crystals that are bonded in three dimensions, it lay typically 13% above single crystals' measured values and 50% above polycrystals', and one in ten was off by a factor of 2."}, "notes": ["Ba and Sr are ordered here on sites with like surroundings, over which a real sample may mix them at random. The conductivity is the ordered model's. Scattering by disorder is left out, so the disordered alloy's may be several times lower, above all where it mixes unlike masses.", "The conductivity is a mean over directions, for the perfect lattice as it is at 0 K, whether or not that survives to this temperature.", "The force constants were fitted to the forces in 70 randomly displaced supercells, with Born charges found by perturbation theory with r²SCAN.", "The strongest bonds set the cubic forces' share, which says little of a loosely held atom.", "The carriers' medians are weighted by the heat that each mode carries, and that of the free path needn't be the product of the other two. These medians follow whichever modes still carry the heat, so more scattering can raise them.", "Branches are counted from the lowest at each wavevector.", "The phonons' mesh has 686 wavevectors, and a listed mode's share of the heat is that of all its equivalent wavevectors together. The modes nearest Γ also stand for the longer waves that the mesh misses, so their shares, and those of the lowest frequencies, depend on the mesh.", "Tunnelling between branches is in the conductivity, and is left out of the shares of the heat and of the medians.", "Wavevectors q are in the reciprocal axes of the conventional cell.", "The values leave out spin–orbit coupling.", "The remaining notes are on the crystal's structure and ground state.", "In our tests on compounds of Rh, Ir, Pd, Pt or Au with oxygen or a halogen, the gap in r²SCAN was typically 30 to 50% narrower than HSE06's, which may itself be too wide."], "structure": {"cell": {"a": 8.434, "c": 6.584}, "sites": [["Ba", "2a", 0, 0, 0], ["Sr", "8h", 0.2784, 0.2784, 0], ["Au", "4d", 0, 0.5, 0.25], ["O", "16n", 0, 0.2603, 0.2432]], "relaxed_in": "r²SCAN", "starting_structure": "a calculated one, made by putting other elements into a structure from the Materials Project or the Crystallography Open Database and relaxing it with the learned potential PET-OMat"}, "values": {"conductivity_W_per_m_K": 4.1, "conductivity_by_axis_W_per_m_K": {"a": 3.8, "b": 3.8, "c": 4.6}, "isotopically_pure_conductivity_W_per_m_K": 4.1, "conductivity_in_100_nm_grains_W_per_m_K": 3.0, "conductivity_by_axis_within_one_100_nm_grain_W_per_m_K": {"a": 2.7, "b": 2.7, "c": 3.6}, "frequency_below_which_heat_is_carried_in_100_nm_grains_cm-1": {"50%": 65, "90%": 257}, "percent_of_heat_by_the_lowest_three_branches_in_100_nm_grains": 50, "lattice_thermal_diffusivity_mm2_per_s": 1.8, "isochoric_heat_capacity_MJ_per_m3_K": 2.26, "heat_carriers": {"median_free_path_nm": 23, "median_speed_km_per_s": 2.8, "median_lifetime_ps": 8.5, "percent_of_heat_capacity_that_carries_half_the_heat": 1.0}, "frequency_below_which_heat_is_carried_cm-1": {"50%": 48, "90%": 189}, "percent_of_heat_by_frequency_cm-1": {"0 to 50": 52, "50 to 100": 24, "100 to 150": 10, "150 to 200": 5, "200 to 250": 2, "250 to 300": 2, "300 to 350": 2, "over 350": 4}, "percent_of_heat_by_branch": {"1": 16, "2": 28, "3": 18, "4": 7, "5": 2, "6": 1, "7 to 45": 28}, "modes_that_carry_the_most_heat": [{"branch": 2, "at": "q = (1/7, 0, 0)", "equivalent_wavevectors": 4, "frequency_cm-1": 18, "speed_km_per_s": 3.2, "lifetime_ps": 110, "percent_of_heat": 5.0}, {"branch": 2, "at": "q = (1/7, 0, 1/7)", "equivalent_wavevectors": 8, "frequency_cm-1": 27, "speed_km_per_s": 3.2, "lifetime_ps": 40, "percent_of_heat": 3.8}, {"branch": 3, "at": "q = (1/7, 0, 0)", "equivalent_wavevectors": 4, "frequency_cm-1": 27, "speed_km_per_s": 4.6, "lifetime_ps": 38, "percent_of_heat": 3.6}, {"branch": 2, "at": "q = (1/7, 1/7, 1/7)", "equivalent_wavevectors": 8, "frequency_cm-1": 35, "speed_km_per_s": 3.3, "lifetime_ps": 41, "percent_of_heat": 3.6}, {"branch": 3, "at": "q = (1/7, 1/7, 0)", "equivalent_wavevectors": 4, "frequency_cm-1": 43, "speed_km_per_s": 5.2, "lifetime_ps": 32, "percent_of_heat": 3.5}, {"branch": 3, "at": "q = (1/7, 0, 1/7)", "equivalent_wavevectors": 8, "frequency_cm-1": 39, "speed_km_per_s": 4.2, "lifetime_ps": 19, "percent_of_heat": 3.1}, {"branch": 3, "at": "q = (0, 0, 1/7)", "equivalent_wavevectors": 2, "frequency_cm-1": 35, "speed_km_per_s": 4.6, "lifetime_ps": 41, "percent_of_heat": 2.7}, {"branch": 1, "at": "q = (1/7, 0, 1/7)", "equivalent_wavevectors": 8, "frequency_cm-1": 22, "speed_km_per_s": 2.8, "lifetime_ps": 31, "percent_of_heat": 2.2}], "heat_capacity_weighted_anharmonic_linewidth_percent_of_frequency": 2.8, "cubic_forces_at_classical_thermal_displacements_percent_of_harmonic": 17, "four_phonon_percent_of_heat_carrying_phonons_scattering": 12, "tunnelling_percent_of_conductivity": 9}, "ground_state": {"method": "r²SCAN", "program": "dft", "energy_above_hull_meV_per_atom": 0, "magnetic_order": "none"}, "notes_on_the_results": {"notes": ["The conductivity would be 14% higher without four-phonon scattering, and unchanged in the relaxation-time approximation.", "Our own correction for the longest sound waves, which phono3py's mesh samples poorly, gives 11% of the conductivity.", "The grains' walls are taken to scatter every phonon. The conductivity in grains includes 0.36 W/(m K) of tunnelling, which was calculated again with the walls' scattering added to the modes' widths. The values by axis within one grain include tunnelling.", "Tunnelling isn't calculated again for the mean values without four-phonon scattering and with one isotope of each element, but is held at 0.36 W/(m K).", "By the fitted force constants, the lowest optical mode at Γ is 45 cm⁻¹, moving the atoms mostly perpendicular to c, with 82% of its kinetic energy on Sr and 18% on O; and the lowest mode of the waves that double the cell, at q = (1/2, 1/2, 0), is 33 cm⁻¹, moving the atoms mostly perpendicular to c, with 45% of its kinetic energy on Au, 40% on Sr and 15% on O. Under 40 cm⁻¹ the fit can be off by tens of cm⁻¹, and can hide a weak instability. A mode can be low because its atoms are heavy, so these shares needn't show which atom is held most loosely.", "A separate calculation of its harmonic spectrum, by frozen waves, found no imaginary mode at its own wavevectors."]}, "run_times": {"this_property": ["Drawing of randomly displaced supercells: 2 s on 4 vCPUs (AMD EPYC).", "r²SCAN single point, 70 runs: from 10 s (45 atoms, 9 k-points) to 44 s (75 atoms, 18 k-points) on 16 vCPUs, summing to 20 min.", "r²SCAN single point, 4 runs (45 atoms, 2×2×2 k-mesh): 23 to 28 s each on 4 vCPUs (AMD EPYC), summing to 1.8 min.", "r²SCAN DFPT permittivity and Born charges with their ground state (15 atoms, 4×4×4 k-mesh, further k-points of its own for the field's response): 28 s on 16 vCPUs (AMD EPYC).", "phono3py and FourPhonon, phonon Boltzmann transport with three-phonon scattering and randomly sampled four-phonon processes, after a fit of force constants to given forces (15 atoms, 686 three-phonon q-points): 4.7 min on 16 vCPUs (Intel Xeon).", "Together these used 6.9 vCPU-hours."]}}